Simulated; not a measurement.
{"formula": "HfGa3", "space_group": "I4/mmm", "property": "phonon spectrum", "method": {"name": "harmonic phonons by finite displacements in r²SCAN", "program": "The DFT code for the forces and phonopy 4.13 for the interpolation, with our own scripts for the force constants and sums", "known_error": "In our tests on crystals that r²SCAN makes metals without moments, the entropy at 298 K was typically 2% from the measured one and at worst 13% too low (13 crystals), the highest optical frequency at Γ, without any longitudinal shift, typically 4% and at worst 14% (14), and the zone's boundary wasn't tested."}, "notes": ["The force constants are from frozen waves at 10 distinct wavevectors, on a superlattice that is at least 10 Å across.", "The electrons are smeared by 0.15 eV, which weakens any anomaly that comes from the Fermi surface.", "The sums over the modes are given whether or not the crystal survives to each temperature, and leave out anharmonicity, thermal expansion and the electrons' part.", "The k-points can move a metal's low modes far: in our tests a denser mesh raised one by half in one metal, and made a large imaginary one real in another.", "An instability that the Fermi surface causes between the calculated wavevectors could be missed, as could a weak one to a uniform strain.", "The Debye temperature is that of a Debye spectrum with the same mean frequency, and can lie far from the usual one, which rests on the sound waves.", "The dispersion's lines are in the reciprocal axes of the conventional cell, and run from Γ up to the wave that doubles the primitive cell. A point with * is interpolated, which is least sure for the lowest branches, and can make a real mode imaginary.", "Wavevectors q are in the reciprocal axes of the conventional cell.", "The values leave out spin–orbit coupling."], "structure": {"cell": {"a": 3.858, "c": 9.023}, "sites": [["Hf", "2a", 0, 0, 0], ["Ga", "2b", 0, 0, 0.5], ["Ga", "4d", 0, 0.5, 0.25]], "relaxed_in": "r²SCAN", "starting_structure": "a measured one from the Crystallography Open Database"}, "values": {"has_imaginary_modes": false, "highest_frequency_cm-1": 237, "optical_frequencies_at_gamma_cm-1": [54, 94, 94, 141, 169, 169, 192, 225, 225], "frequencies_at_zone_boundary_cm-1": {"q = (1/2, 1/2, 0)": [61, 80, 89, 90, 90, 128, 138, 149, 200, 205, 236, 237], "q = (1/2, 0, 1/2)": [63, 103, 129, 132, 137, 148, 155, 160, 166, 168, 191, 208], "q = (0, 0, 1)": [80, 80, 83, 83, 107, 139, 149, 155, 165, 165, 226, 226]}, "dispersion_cm-1": {"(ζ, 0, 0)": {"ζ = 0": [0, 0, 0, 54, 95, 95, 141, 169, 169, 192, 225, 225], "ζ = 1/4*": [42, 76, 82, 92, 119, 123, 141, 159, 173, 184, 212, 219], "ζ = 1/2": [63, 112, 126, 127, 134, 153, 156, 157, 165, 172, 191, 209], "ζ = 3/4*": [84, 98, 102, 111, 112, 145, 156, 156, 162, 166, 214, 217], "ζ = 1": [80, 80, 83, 83, 107, 139, 149, 155, 165, 165, 226, 226]}, "(ζ, ζ, 0)": {"ζ = 0": [0, 0, 0, 54, 95, 95, 141, 169, 169, 192, 225, 225], "ζ = 1/8*": [33, 33, 69, 80, 95, 121, 141, 160, 175, 187, 212, 228], "ζ = 1/4": [50, 59, 94, 98, 135, 136, 140, 160, 175, 188, 195, 233], "ζ = 3/8*": [59, 75, 92, 105, 112, 118, 139, 159, 189, 200, 222, 236], "ζ = 1/2": [61, 80, 89, 90, 90, 128, 138, 149, 200, 205, 236, 237]}, "(0, 0, ζ)": {"ζ = 0": [0, 0, 0, 54, 95, 95, 141, 169, 169, 192, 225, 225], "ζ = 1/4*": [27, 27, 41, 72, 94, 94, 142, 169, 169, 190, 225, 225], "ζ = 1/2": [51, 51, 78, 92, 92, 99, 145, 167, 167, 182, 226, 226], "ζ = 3/4*": [69, 69, 88, 88, 102, 120, 148, 165, 165, 169, 226, 226], "ζ = 1": [80, 80, 83, 83, 107, 139, 149, 155, 165, 165, 226, 226]}}, "density_of_states": {"bin_width_cm-1": 20, "percent_of_modes": [0, 0, 3, 8, 13, 12, 12, 16, 12, 8, 7, 8]}, "mean_frequency_cm-1": 142, "mean_frequency_by_element_cm-1": {"Hf": 129, "Ga": 146}, "debye_temperature_of_the_mean_frequency_K": 272, "widest_gap_cm-1": 0, "zero_point_energy_meV_per_atom": 26.4, "vibrational_free_energy_meV_per_atom": {"50 K": 26, "100 K": 21, "200 K": 0, "298 K": -33, "600 K": -178, "1000 K": -429}, "vibrational_entropy_J_per_K_mol_atoms": {"50 K": 3.9, "100 K": 13.1, "200 K": 27.4, "298 K": 36.7, "600 K": 53.8, "1000 K": 66.4}, "isochoric_heat_capacity_J_per_K_mol_atoms": {"50 K": 8.6, "100 K": 17.7, "200 K": 22.7, "298 K": 23.9, "600 K": 24.7, "1000 K": 24.8}, "isochoric_specific_heat_at_298_K_J_per_g_K": 0.247, "mean_on_site_force_constant_N_per_m": {"Hf": 197, "Ga": 98}, "rms_displacement_along_one_axis_at_298_K_Å": {"Hf": 0.062, "Ga": 0.092}, "rms_displacement_along_one_axis_at_0_K_Å": {"Hf": 0.029, "Ga": 0.044}, "rms_displacement_by_axis_at_298_K_Å": {"Hf": {"c": 0.06, "perpendicular to c": 0.062}, "Ga": {"c": 0.109, "perpendicular to c": 0.082}}}, "ground_state": {"method": "r²SCAN", "program": "dft", "energy_above_hull_meV_per_atom": 0, "magnetic_order": "none"}, "notes_on_the_results": {"notes": ["The zone's boundary is listed only where a wave doubles the cell. The softest mode there has 100% of its kinetic energy on Ga, and moves the atoms mostly along c. Ga moves furthest.", "The spectrum has no gap wider than 6 cm⁻¹."]}, "run_times": {"this_property": ["r²SCAN single point (4 atoms, 2,048 k-points): 16 s on 4 vCPUs (AMD EPYC).", "r²SCAN single point, 28 runs: from 16 s (4 atoms, 2,048 k-points) to 94 s (16 atoms, 512 k-points) on 16 vCPUs (AMD EPYC), summing to 23 min.", "phonopy, phonon spectrum and thermal properties from given force constants (4 atoms): 3 s on 4 vCPUs (AMD EPYC).", "phonopy, phonon density of states from given force constants (4 atoms): 2 s on 4 vCPUs (AMD EPYC).", "phonopy, phonon dispersion from given force constants (4 atoms): 2 s on 4 vCPUs (AMD EPYC).", "Together these used 6.1 vCPU-hours."]}}